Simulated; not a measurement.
{"step": "Al(C2H5)3Br* → Al(C2H5)2Br* + C2H5*", "face": "D0₂₃-ZrAl₃(110)", "about": "Part of a network of reactions for the thermal atomic layer deposition of ZrAl3 on itself. The slab was cut from the crystal at rev-vdW-DF2's lattice (a = 4.007, c = 17.296 Å), and is 8.6 Å thick, with its lowest 57% of atoms held and Al outermost. In rev-vdW-DF2 it had the lowest surface energy of 26 endings of 5 low-index faces that aren't polar, each in its smallest cell, at chemical potentials midway between those of the film's equilibria with its two neighbouring solids. In rev-vdW-DF2's tests of this slab with Cl, CO and an adatom, a finer k-mesh than the energies' moved an energy of adsorption by up to 0.03 eV (1.9%), a wider cell (where the site was the same) by 0.01 eV (0.7%), and more held layers by 0.05 eV (3.6%), where the percentages are of those energies' mean size. The film is taken to be this form of the crystal, though it may grow in another, or be amorphous.", "method": "Plane-wave PAW DFT in our DFT code. rev-vdW-DF2 made the structures and vibrations, from starts that learned potentials proposed, and r²SCAN+rVV10, optB88-vdW and RPBE are single points on those structures. optB88-vdW is close kin to rev-vdW-DF2, so their agreement shows little, and RPBE has no dispersion, so it binds large fragments too weakly. A star marks what is adsorbed. Each fragment is alone in its cell on a clean face, where a film that grows is crowded and rough. Energies are electronic, with no zero-point energy unless they say so. The slab is Al66Zr18, with its lowest 48 atoms held, in a cell of 1.47 nm² by 30 Å, with a dipole correction. Its k-mesh is 2×2 shifted for structures and 3×3 shifted for energies, which are extrapolated from a Gaussian smearing of 0.2 eV. Each energy had a search for lower electronic states. rev-vdW-DF2's also tested for a magnet, and the other methods have spin only where it found one. Wavenumbers are with the slab held still, so by the reduced mass the stretch of a bond to one of its atoms is too low, by up to about half where that atom is much the lighter. Reactants and products are each at their lowest found, and apart, from runs that aren't among those timed here. Atoms count as bonded within 1.22 times the sum of their covalent radii plus 0.1 Å, and hollows of different stacking aren't told apart.", "search": "The learned potential PET-MAD began 18 scans and 40 guesses with the bonds half made, and refined the lowest, which it also tried at 24 other places. Another learned potential climbed from 32 copies of the lowest tops. DFT tried 4 of the lowest paths, and a lower one may exist. Moves between sites and conformers are taken to be faster than the step. One calculator jumped between all these structures, which is the likely cause of any warning on its trajectory's energy.", "known_errors": ["Against 15 barriers of small molecules on Ru, Rh, Ir and NiAl, derived from measurements (three are those of functionals that match molecular beams, one of them RPBE), the mean absolute error was 0.41 eV (46% of the mean size) in rev-vdW-DF2, 0.50 (55%) in r²SCAN+rVV10, 0.35 (39%) in optB88-vdW and 0.16 (18%) in RPBE. On average rev-vdW-DF2 put the 7 from the gas 0.56 eV (77%) too low, the 5 splittings on the surface 0.29 eV (31%) too low and the 3 recombinations 0.28 eV (22%) too high. In rev-vdW-DF2, 29 differences between them of over 0.2 eV (0.87 on average) were 58% off, and 86% had the right sign. So rev-vdW-DF2 missed our pass mark (0.2 eV and 25%, with differences under 50% off and 85% right in sign). RPBE met it. Trends between faces are barely tested. No measured case had a halogen, a precursor or a large ligand, or was on Mo or a silicide.", "In all 26 whole reactions that were checked against tabulated enthalpies (of metal halides, carbonyls and RuO₄), all four methods put the way from the gaseous precursor to the film too far uphill, by a mean 1.6 to 1.9 eV a molecule (47% to 57% of the mean size). Their spread doesn't show this error, and how it's shared among the steps is unknown.", "A random 162 steps were searched again on PET-MAD alone, about three times as hard and from another seed. In rev-vdW-DF2 its top was over 0.1 eV lower (about 14% of a typical barrier) in 24, and that much higher in 11. Only 10 of the lower ones were converged saddles that lead to the products, and those were at most 0.5 eV lower.", "As a test of the program alone, VASP made r²SCAN+rVV10 single points on the same structures for 1099 steps of smaller fragments without spin. Its barriers differed from our DFT code's by a mean 0.004 eV (0.6% of their mean size), and by at most 0.03."], "outcome": "The top is a saddle that was converged on DFT's forces, with a negative curvature along its mode. DFT relaxations from its two sides gave the structures before and after it. Those could stop at 0.05 eV/Å, so either may be a shelf and no true minimum.", "top_above_the_reactants_eV": {"rev-vdW-DF2": 0.32, "r²SCAN+rVV10": 0.39, "optB88-vdW": 0.31, "RPBE": 0.38, "range": "0.08 eV, 23% of their mean size (0.08 eV without RPBE)"}, "reaction_energy_eV": {"rev-vdW-DF2": -0.7, "r²SCAN+rVV10": -0.73, "optB88-vdW": -0.57, "RPBE": -0.4, "range": "0.33 eV, 55% of their mean size (0.16 eV without RPBE)", "signs": "agree"}, "rates": {"about": "By transition-state theory, at kT/h over the highest in free energy of the top and the two sides, with no tunnelling, diffusion or count of equivalent paths. Where two fragments meet, a constant is per site, and is to be multiplied by both coverages. The adsorbate's atoms vibrate harmonically on a rigid slab, with imaginary modes and those under 50 cm⁻¹ raised to that, which understates the entropy of what is loosely bound.", "°C": [200, 300, 400], "forward": {"rev-vdW-DF2_zero_point_change_to_the_top_eV": 0.01, "rev-vdW-DF2_prefactor_over_the_top_at_300_°C_per_s": "4.5e+12", "log10_rate_constant_per_s": {"rev-vdW-DF2": [9.1, 9.7, 10.2], "r²SCAN+rVV10": [8.3, 9.1, 9.6], "optB88-vdW": [9.2, 9.8, 10.2], "RPBE": [8.4, 9.2, 9.7], "range": [0.9, 0.7, 0.6], "range_without_RPBE": [0.9, 0.7, 0.6]}}, "backward": {"rev-vdW-DF2_zero_point_change_to_the_top_eV": 0.02, "rev-vdW-DF2_prefactor_over_the_top_at_300_°C_per_s": "4.9e+12", "log10_rate_constant_per_s": {"rev-vdW-DF2": [1.6, 3.6, 4.9], "r²SCAN+rVV10": [0.5, 2.6, 4.1], "optB88-vdW": [3.1, 4.8, 6.0], "RPBE": [4.2, 5.7, 6.7], "range": [3.7, 3.1, 2.6], "range_without_RPBE": [2.6, 2.2, 1.9]}}}, "in_rev-vdW-DF2": {"apart": {"Al(C2H5)3Br*": "Br to 1 Al; C to 1 Al", "Al(C2H5)2Br*": "Al to 3 Al and 1 Zr; Br to 1 Al; C to 1 Al", "C2H5*": "C to 1 Al"}, "along_the_path": {"before": {"eV_against_the_top_on_the_structures_mesh": -0.36, "parting_Al1–C3_Å": 2.24, "bonded": "Br to 1 Al; C to 1 Al"}, "top": {"eV_against_the_top_on_the_structures_mesh": 0.0, "parting_Al1–C3_Å": 2.98, "bonded": "Br to 1 Al; C to 1 Al"}, "after": {"eV_against_the_top_on_the_structures_mesh": -0.39, "parting_Al1–C3_Å": 3.54, "bonded": "Al to 1 Al; Br to 1 Al; C to 1 Al"}}, "at_the_top": {"bonds_to_the_slab_Å": {"Br2–Al(s)": [2.75], "C3–Al(s)": [2.05]}, "own_bonds_Å": {"Al1–Br2": 2.42, "C3–C6": 1.53, "Al1–C10": 1.96, "C10–C13": 1.54, "Al1–C17": 1.96, "C17–C20": 1.54}, "bader_charge_e": -0.84, "bader_charges_e": {"Al1": 2.15, "Br2": -0.82, "C3": -0.63, "C6": 0.03, "C10": -0.68, "C13": 0.03, "C17": -0.68, "C20": 0.03}, "work_function_eV": {"clean": 4.21, "with_it": 3.85}, "largest_move_of_a_slab_atom_Å": 0.2, "wavenumbers_cm-1": "20i 15 33 43 46 52 62 71 79 86 106 111 117 130 200 218 219 228 248 267 268 434 537 584 628 629 640 877 898 901 918 929 942 980 984 994 1077 1178 1178 1200 1211 1217 1355 1362 1364 1383 1387 1392 1437 1438 1439 1443 1452 1453 2857 2897 2899 2909 2910 2913 2915 2949 2950 2964 2969 2969 2988 2989 2989", "structure_Å": "Al1 0.00 0.00 3.69; Br2 1.59 1.61 2.82; C3 -1.78 -1.80 2.13; H4 -0.68 -1.96 2.19; H5 -2.01 -0.72 2.20; C6 -2.51 -2.59 3.21; H7 -2.24 -2.29 4.24; H8 -2.30 -3.67 3.12; H9 -3.60 -2.46 3.12; C10 0.99 -1.56 4.36; H11 1.53 -1.19 5.26; H12 0.26 -2.30 4.74; C13 1.98 -2.23 3.40; H14 1.46 -2.66 2.53; H15 2.71 -1.50 3.00; H16 2.54 -3.04 3.88; C17 -1.58 0.96 4.36; H18 -1.22 1.50 5.26; H19 -2.31 0.22 4.73; C20 -2.25 1.95 3.40; H21 -3.07 2.50 3.89; H22 -1.53 2.70 3.02; H23 -2.67 1.44 2.52; Al(s) 1.73 1.76 0.07; Al(s) -2.25 -2.28 0.19"}}, "run_times": ["a search for a fragment's poses with the learned potential PET-MAD (107 atoms): 1,469 s on 16 vCPUs (AMD EPYC).", "a search for a step's saddles with the learned potential PET-MAD (107 atoms): 2,285 s on 16 vCPUs (Intel Xeon).", "rev-vdW-DF2 search for a saddle and its ends in our DFT code, with the learned potential PET-MAD choosing the steps, 2 runs (107 atoms): 383 to 3,077 s each on 16 vCPUs (AMD EPYC, Intel Xeon).", "rev-vdW-DF2 relaxation of a slab in our DFT code (84 atoms): 34 s on 16 vCPUs (Intel Xeon).", "rev-vdW-DF2 single point on a slab in our DFT code, with a search for lower electronic states, 3 runs (84 to 107 atoms): 39 to 705 s each on 16 vCPUs (AMD EPYC, Intel Xeon).", "r²SCAN+rVV10 single point on a slab in our DFT code, with a search for lower electronic states, 2 runs (84 to 107 atoms): 126 to 402 s each on 16 vCPUs (AMD EPYC, Intel Xeon).", "optB88-vdW single point on a slab in our DFT code, with a search for lower electronic states, 2 runs (84 to 107 atoms): 39 to 99 s each on 16 vCPUs (AMD EPYC, Intel Xeon).", "RPBE single point on a slab in our DFT code, with a search for lower electronic states, 2 runs (84 to 107 atoms): 39 to 52 s each on 16 vCPUs (AMD EPYC).", "searches for saddles and their ends with a learned potential, and not DFT (107 atoms): 30 s on one shared H100.", "rev-vdW-DF2 force constants of an adsorbate by finite differences in our DFT code, 4 runs (107 atoms): 398 to 1,872 s each on 16 vCPUs (AMD EPYC, Intel Xeon)."]}